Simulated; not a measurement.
{"formula": "Rb4NaNp3O12", "space_group": "Im-3m", "property": "relaxed structure and formation energy", "method": {"name": "r²SCAN", "program": "dft", "known_error": "On compounds of Pa to Cm in our tests, with or without rVV10, it missed over 50 measured formation enthalpies by 0.07 to 0.08 eV per atom and 147 volumes by 2.2% on average."}, "notes": ["A learned potential took the relaxation's first steps, and DFT finished it. No distortion of lower symmetry was looked for, except any that an order of spins or orbitals brings, so the crystal may be unstable against one.", "The values with spin–orbit coupling rest on a further run, with no atom moved and the spins started along c. All the others leave it out. With Pa to Cm we haven't tested the coupling's effect on the formation energy against measurement, and it can differ much between functionals and between programs.", "The hull is built from a list of measured and predicted phases of these elements, in the same method. Most of those were relaxed by a learned potential and then loosely by DFT, which in a few left the potential's cell as it was.", "In our tests the cohesive energies of Th to Cm missed by up to 1 eV per atom.", "A label such as O1 counts that element's sites, in the structure's order.", "The formation energy is relative to bcc Rb, bcc Na, α-Np and O₂ molecules.", "Our list of phases has no other structure of this formula, so none was compared.", "A partly filled 5f shell has several states in r²SCAN, and a calculation can end in one that is up to 0.1 eV per atom above the lowest, with another gap and another ranking of the magnetic orders.", "The moments on neptunium are the spins alone, without the orbital moment, which opposes the spin and is usually as large or larger. The real moments on neptunium, and their order, may be quite different, or they may vanish.", "Neptunium has no stable isotope, so this crystal is radioactive.", "With spin–orbit coupling a gap in r²SCAN is usually too narrow, so it needn't be nearer the real one than the gap without.", "r²SCAN can choose the wrong magnetic order, or give one to a crystal that really has none."], "caution": "Some of these results are doubtful; see the notes after them.", "values": {"formation_energy_eV_per_atom": -2.71, "energy_above_hull_meV_per_atom": 0, "cohesive_energy_eV_per_atom": 5.27, "band_gap_eV": 0.54, "density_g_per_cm3": 6.49, "volume_Å3_per_atom": 16.22, "magnetic_order": "antiferromagnetic", "kind_of_order_is_decided_in_this_method": true, "net_moment_μB_per_formula_unit": 0.0, "formation_energy_with_spin_orbit_eV_per_atom": -2.748, "band_gap_with_spin_orbit_eV": 0.38, "dimensions_of_bonding": 3, "is_polar": false, "nearest_neighbours_Å": {"Np–O": 1.87, "Na–O": 2.46, "Rb–O": 3.06}, "neighbours": {"Rb": "12 O (6 at 3.06 and 6 at 3.08 Å) [RbO₁₂ cuboctahedron]", "Na": "6 O at 2.46 Å [NaO₆ octahedron]", "Np": "6 O (2 at 1.87 and 4 at 2.16 Å, the nearest two 180° apart) [NpO₆ octahedron, uneven bonds]", "O1": "2 Np at 2.16 Å (180° apart) and 4 Rb at 3.06 Å", "O2": "1 Np at 1.87 Å, 1 Na at 2.46 Å and 4 Rb at 3.08 Å"}, "shortest_distances_of_other_pairs_Å": {"Rb–Na": 3.75, "Rb–Np": 3.75}, "lowest_mixture_of_other_formulas": [{"formula": "Rb2NpO4", "space_group": "I4/mmm", "share_of_atoms": 0.525, "formation_energy_eV_per_atom": -2.708, "structure_is_from": "the Materials Project"}, {"formula": "Rb2Np2O7", "space_group": "Imma", "share_of_atoms": 0.275, "formation_energy_eV_per_atom": -2.879, "structure_is_by_analogy": true}, {"formula": "Na2NpO4", "space_group": "Pbam", "share_of_atoms": 0.175, "formation_energy_eV_per_atom": -2.678, "structure_is_by_analogy": true}, {"formula": "O2", "space_group": "C2/m", "share_of_atoms": 0.025, "formation_energy_eV_per_atom": -0.028, "structure_is_from": "the Materials Project"}], "energy_above_that_mixture_meV_per_atom": -27}, "structure": {"cell": {"a": 8.658}, "sites": [["Rb", "8c", 0.25, 0.25, 0.25], ["Na", "2a", 0, 0, 0], ["Np", "6b", 0, 0.5, 0.5], ["O", "12d", 0.25, 0, 0.5], ["O", "12e", 0.2844, 0, 0]], "relaxed_in": "r²SCAN", "before_relaxation": {"source": "a calculated one from the Alexandria database", "space_group": "Im-3m", "cell": {"a": 8.738}, "sites": [["Rb", "8c", 0.25, 0.25, 0.25], ["Na", "2a", 0, 0, 0], ["Np", "6b", 0, 0.5, 0.5], ["O", "12d", 0.25, 0, 0.5], ["O", "12e", 0.284, 0, 0]]}}, "notes_on_the_results": {"notes": ["Through its 6 O, Na shares corners with 6 Np. Through its 6 O, Np shares corners with 2 Na and 4 Np (Np–O–Np 180°). That count leaves out Rb.", "The relaxed crystal is itself among the listed phases, one from Alexandria.", "The starting structure's symmetry leaves electrons in a partly filled degenerate level, so strains that split it were tried too, and led to this state.", "Spin–orbit coupling, which the search of orders leaves out, splits an f shell's levels by itself, so the real crystal may gain nothing by distorting.", "A distortion to a lower symmetry shifts atoms by up to 0.07 Å, which is averaged out in the structure that is given. Before that averaging, 1/3 of Np has 6 O (2 at 1.87 and 4 at 2.10 Å) and 2/3 has 6 O (2 at 1.87, 2 at 2.16 and 2 at 2.23 Å).", "Whether the band gap is direct is left open, since the calculated cell is nearly 4 copies of a smaller one, whose bands it folds together. r²SCAN puts the filled 5f levels of neptunium too high and the empty ones too low, so the real gap may be much wider than r²SCAN's, as it was by 1.5 to 2 eV in our tests of three dioxides.", "Spin–orbit coupling changes the gap by at most a third, and on average narrows the direct gaps by under a third of the least one, so the bands are taken not to be inverted by it."]}, "run_times": {"relaxation_and_ground_state": ["The learned potential PET-OMat, first guess at the structure, which DFT may not use (20 atoms): 7 s on 4 vCPUs (Intel Xeon).", "r²SCAN single point, 14 runs (20 atoms): from 25 s (3×3×3 k-mesh, spin-polarised) to 8.1 min (4×4×4 k-mesh, spin-polarised, light settings) on 4 vCPUs (Intel Xeon), summing to 26 min.", "r²SCAN single point, 30 runs (spin-polarised): from 15 s (40 atoms, 36 k-points, light settings) to 2.5 min (40 atoms, 54 k-points, light settings) on 16 vCPUs, summing to 25 min.", "r²SCAN relaxation, 3 runs (20 atoms, 5×5×5 k-mesh, spin-polarised): from 48 s (4 steps) to 5.0 min (11 steps) on 16 vCPUs, summing to 7.2 min.", "r²SCAN single point with band energies, 3 runs (20 atoms, spin-polarised): from 23 s (108 k-points, bands at 28 k-points) to 86 s (108 k-points, bands at 97 k-points) on 16 vCPUs, summing to 2.4 min.", "r²SCAN+SOC single point with band energies, 2 runs (20 atoms, 32 k-points): 78 s (bands at 11 k-points) and 3.2 min (with a search for the band edges over many further k-points) on 16 vCPUs (AMD EPYC).", "Together these used 12 vCPU-hours."]}}